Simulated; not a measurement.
{"molecule": "MoFCl4", "what": "The cross section and rate for the ionisation of tetrachlorofluoromolybdenum by electrons, with its polarisability, in the gas", "formula": "Cl4FMo", "about": "Each species is calculated as one molecule in vacuum, in its lowest form found. Molecules are chosen to fill series, and some have never been made.", "series": ["The ions of MFCl4, in the gas", "The ions of MoCl4X, in the gas", "The ions of MoFₙCl4, in the gas", "The ions of MoF₅₋ₙClₙ, in the gas", "The ions of MoFClₙ, in the gas"], "method": {"structure": "The lowest form found of the neutral, a doublet, from starts that the learned potential OrbMol-v2 proposed. It was relaxed in ωB97X-D3(BJ), in PySCF.", "cross_section": "The binary-encounter-Bethe (BEB) model of Kim and Rudd (Phys. Rev. A 50, 3954), a formula with no fitted constant, on the binding and kinetic energies of Hartree–Fock orbitals from PySCF 2.15.1. Those are in def2-TZVP. The level with the largest share (63%) of the orbital that ωB97X-D3(BJ)'s ion lacks is moved to ωB97M-V's vertical ionisation energy, as is any that lies above that, and the others keep Hartree–Fock's energies, which are often too deep. The rates depend strongly on those levels, so they're rougher than the peak. It's the total over all the ions that a collision gives, but leaves out excitation followed by autoionisation. Orbitals of like energies are listed together. Atoms beyond Ne have that basis uncontracted, and SBKJC core potentials, after Huo and Kim (Chem. Phys. Lett. 319, 576). Ionisation from those cores is left out.", "on_G₀W₀'s_levels": "The same sum, on ωB97X-D3(BJ)'s orbitals in that basis, with their binding energies from PySCF's G₀W₀ (density-fitted, by analytic continuation), and with no level moved. Each estimates a band of the photoelectron spectrum, without spin–orbit coupling, though beyond about 20 eV a real band often breaks up into satellites. Levels that DFT puts deeper than 40 eV only keep DFT's energies, and are marked so. A level's make-up is Löwdin's, in the free atoms' orbitals. Each spin has levels of its own, which only roughly stand for the ion's multiplets.", "dipole_and_polarisability": "ωB97M-V without its VV10 term, in PySCF, with all electrons in x2c-TZVPPall and diffuse functions. The polarisability is the electronic part alone, from the dipole in small static fields."}, "checks_against_measurements": ["On 1 measured peak cross section of a transition metal's compound, BEB on Hartree–Fock's levels is off by 0.30 Å² (2.0%), but that is too few to judge. BEB on G₀W₀'s levels is off by 9.7%.", "The rates, and the cross sections away from the peak, aren't checked.", "On 23 measured first photoelectron bands of transition metals' compounds (mostly closed shells), G₀W₀ is off by a mean of 0.25 eV (2.6%) and at most 0.7 eV, which passes the limit of 5% that was set beforehand. Their deeper levels aren't checked.", "On 16 measured polarisabilities (of hydrides, halides, three metallocenes and OsO4), ωB97M-V is off by a mean of 0.31 Å³ (3.6%), which passes the limit of 6% that was set beforehand, as do its trends. It had no case like this one, so this counts as unchecked."], "doubts": ["Some of these results are doubtful; see the notes after them."], "vertical_ionisation_energy_eV": {"ωB97M-V": 9.82, "PBE0-D3(BJ)": 9.51, "r²SCAN-D4": 9.11, "B2GP-PLYP-D3(BJ)": 9.11, "CCSD(T)": 9.41}, "Hartree–Fock_orbitals_[binding_eV,kinetic_eV,electrons]": [[12.2, 35.7, 1, "moved to the ionisation energy"], [12.4, 26.0, 2], [12.6, 25.4, 2], [12.8, 23.8, 2], [13.1, 24.6, 1], [13.1, 31.1, 2], [13.3, 29.9, 1], [14.0, 23.8, 2], [14.9, 24.5, 3], [15.2, 24.8, 1], [15.4, 22.1, 1], [16.0, 24.8, 2], [16.0, 35.1, 2], [16.3, 31.4, 2], [18.1, 42.8, 1], [19.8, 76.6, 4], [20.5, 80.6, 2], [29.5, 16.0, 3], [29.9, 15.8, 1], [30.8, 16.1, 4], [43.9, 107.0, 2], [55.2, 50.8, 2], [57.7, 51.0, 4], [88.5, 33.4, 2], [717.2, 1013.4, 2]], "BEB_cross_section_Å²": {"10 eV": 0.0112, "12 eV": 0.144, "15 eV": 1.3, "20 eV": 4.88, "30 eV": 10.2, "50 eV": 14.8, "70 eV": 15.9, "100 eV": 15.7, "200 eV": 12.7, "500 eV": 7.52, "1000 eV": 4.58}, "its_peak": {"eV": 78, "Å²": 16.0}, "BEB_rate_coefficient_for_Maxwellian_electrons_m³_per_s": {"kT = 2 eV": {"value": 2e-16, "with_the_methods'_highest_and_lowest_ionisation_energies": [2e-16, 2.3e-16]}, "kT = 3 eV": {"value": 2.1e-15, "with_the_methods'_highest_and_lowest_ionisation_energies": [2.1e-15, 2.3e-15]}, "kT = 5 eV": {"value": 1.7e-14, "with_the_methods'_highest_and_lowest_ionisation_energies": [1.7e-14, 1.7e-14]}, "kT = 10 eV": {"value": 9.9e-14, "with_the_methods'_highest_and_lowest_ionisation_energies": [9.9e-14, 1e-13]}}, "on_G₀W₀'s_levels": {"G₀W₀_levels_[binding_eV,kinetic_eV,electrons,make-up]": [[9.8, 47.0, 1, "58% Cl 3p, 41% Mo 4d"], [11.4, 26.6, 2, "98% Cl 3p"], [11.6, 26.6, 3, "97% Cl 3p"], [11.8, 24.2, 2, "99% Cl 3p"], [12.0, 25.0, 1, "99% Cl 3p"], [12.2, 33.9, 2, "86% Cl 3p"], [12.8, 24.9, 2, "96% Cl 3p"], [13.7, 27.6, 4, "85% Cl 3p"], [14.0, 23.6, 1, "74% Cl 3p, 26% Mo 4d"], [14.4, 40.4, 2, "67% Cl 3p"], [14.5, 25.1, 2, "84% Cl 3p"], [14.7, 32.5, 2, "60% Cl 3p, 32% Mo 4d"], [14.7, 32.6, 1, "53% Mo 4d, 46% Cl 3p"], [16.8, 71.5, 4, "74% F 2p"], [17.5, 80.5, 2, "76% F 2p"], [24.9, 16.1, 4, "91% Cl 3s"], [25.9, 16.2, 4, "89% Cl 3s"], [37.0, 108.7, 2, "89% F 2s"], [49.2, 50.4, 2, "98% Mo 4p", "DFT's"], [50.5, 50.5, 4, "97% Mo 4p", "DFT's"], [77.3, 33.4, 2, "98% Mo 4s", "DFT's"], [675.5, 1012.9, 2, "100% F 1s", "DFT's"]], "BEB_cross_section_Å²": {"10 eV": 0.01, "12 eV": 0.266, "15 eV": 2.38, "20 eV": 6.94, "30 eV": 13.1, "50 eV": 18.0, "70 eV": 19.0, "100 eV": 18.5, "200 eV": 14.7, "500 eV": 8.64, "1000 eV": 5.24}, "its_peak": {"eV": 74, "Å²": 19.0}, "BEB_rate_coefficient_for_Maxwellian_electrons_m³_per_s": {"kT = 2 eV": 3.3e-16, "kT = 3 eV": 3.2e-15, "kT = 5 eV": 2.4e-14, "kT = 10 eV": 1.3e-13}, "agreement": "Its first level, at 9.81 eV, is within 1% of ωB97M-V's vertical ionisation energy without its spin–orbit shift. Its peak is 19% above that on Hartree–Fock's levels, and its rate at kT = 3 eV is 55% above theirs."}, "in_ωB97M-V": {"dipole_moment_D": 0.5, "mean_polarisability_Å³": 16.1}, "atoms_in_ωB97X-D3(BJ)_Å": "Mo 0.000 0.000 0.000; F -0.178 -0.943 -1.522; Cl -1.671 0.982 1.057; Cl 1.920 0.324 1.041; Cl -0.351 -1.930 1.169; Cl 0.333 1.869 -1.269", "notes_on_the_results": {"doubts": ["ωB97M-V is 0.41 eV from CCSD(T) for the vertical ionisation energy, so the main value is unsure.", "CCSD(T) is unsure, since its triples move it by 0.72 eV for the vertical ionisation energy."]}, "run_times": ["ωB97X-D3(BJ) relaxations of a neutral species, with its vibrations, and its single points in four functionals and with spin–orbit coupling, and its ions at that structure, its Hartree–Fock orbitals and its dipole in small fields, in PySCF (6 atoms): 1,395 s on 8 vCPUs (AMD EPYC).", "ωB97X-D3(BJ) single points of a neutral and its cation, with the neutral's Hartree–Fock orbitals and G0W0 levels, in PySCF (6 atoms): 200 s on 4 vCPUs (Intel Xeon)."]}